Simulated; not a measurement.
{"formula": "NiTaO4", "space_group": "I4_1md", "property": "lattice thermal conductivity", "of": {"temperature_K": 300}, "method": {"name": "the phonons' Boltzmann equation with three-phonon, four-phonon and isotope scattering but none by spins, and wave-like tunnelling between branches, on forces from r²SCAN+U", "program": "The DFT code, phono3py 4.13 and FourPhonon 1.3, with our own scripts for the force constants", "known_error": "In our test of r²SCAN near 300 K on 44 crystals that are bonded in three dimensions, it lay typically 13% above single crystals' measured values and 50% above polycrystals', and one in ten was off by a factor of 2. None of those was a metal or a magnet, or held hydrogen."}, "notes": ["The crystal is taken as perfectly ordered, and any mixing of its elements on one kind of site, as in a solid solution, would usually lower the conductivity, and greatly if their masses differ widely.", "The conductivity is a mean over directions, for the perfect lattice as it is at 0 K, whether or not that survives to this temperature.", "The force constants were fitted to the forces in 118 randomly displaced supercells, with Born charges found by perturbation theory with PBEsol+U, on the crystal as relaxed in that, with a U of 6.2 eV on Ni.", "The forces are those of the ferromagnetic state that was calculated, at 0 K. Heat that the spins carry is left out, and so is their scattering of phonons. That scattering would lower the lattice's part, above all where the spins are disordered. In our test at 300 K, MnF₂, MnO and MnTe, and NiO and Fe₂O₃ with a U, came out at 0.7 to 1.4 times their measured conductivities, but Cr₂O₃ at 3.4 times.", "The strongest bonds set the cubic forces' share, which says little of a loosely held atom.", "The carriers' medians are weighted by the heat that each mode carries, and that of the free path needn't be the product of the other two. These medians follow whichever modes still carry the heat, so more scattering can raise them.", "Branches are counted from the lowest at each wavevector.", "The phonons' mesh has 686 wavevectors, and a listed mode's share of the heat is that of all its equivalent wavevectors together. The modes nearest Γ also stand for the longer waves that the mesh misses, so their shares, and those of the lowest frequencies, depend on the mesh.", "Tunnelling between branches is in the conductivity, and is left out of the shares of the heat and of the medians.", "The grains' walls are taken to scatter every phonon. The values by axis within one grain have the bulk crystal's tunnelling.", "An element's sites are numbered in the order in which the structure lists them.", "The heat capacity and the diffusivity too are the vibrations' alone.", "Wavevectors q are in the reciprocal axes of the conventional cell.", "The values leave out spin–orbit coupling.", "The remaining notes are on the crystal's structure and ground state.", "In our tests on oxides, the gap in r²SCAN with a U missed measured ones by 0.5 eV on average, and was about as often too wide as too narrow.", "r²SCAN+U can choose the wrong magnetic order, or give one to a crystal that really has none."], "values": {"conductivity_W_per_m_K": 8.3, "conductivity_by_axis_W_per_m_K": {"a": 7.6, "b": 7.6, "c": 9.9}, "isotopically_pure_conductivity_W_per_m_K": 8.4, "conductivity_in_100_nm_grains_W_per_m_K": 5.2, "conductivity_by_axis_within_one_100_nm_grain_W_per_m_K": {"a": 4.8, "b": 4.8, "c": 6.1}, "frequency_below_which_heat_is_carried_in_100_nm_grains_cm-1": {"50%": 100, "90%": 287}, "percent_of_heat_by_the_lowest_three_branches_in_100_nm_grains": 56, "lattice_thermal_diffusivity_mm2_per_s": 2.9, "isochoric_heat_capacity_MJ_per_m3_K": 2.92, "heat_carriers": {"median_free_path_nm": 44, "median_speed_km_per_s": 2.7, "median_lifetime_ps": 13, "percent_of_heat_capacity_that_carries_half_the_heat": 0.64}, "frequency_below_which_heat_is_carried_cm-1": {"50%": 66, "90%": 228}, "percent_of_heat_by_frequency_cm-1": {"0 to 50": 29, "50 to 100": 38, "100 to 150": 12, "150 to 200": 8, "200 to 250": 4, "250 to 300": 3, "300 to 350": 2, "over 350": 3}, "percent_of_heat_by_branch": {"1": 28, "2": 18, "3": 27, "4": 3, "5": 4, "6": 3, "7 to 36": 18}, "modes_that_carry_the_most_heat": [{"branch": 1, "at": "q = (1/7, 0, 0)", "equivalent_wavevectors": 4, "frequency_cm-1": 16, "speed_km_per_s": 2.2, "lifetime_ps": 400, "percent_of_heat": 7.6}, {"branch": 3, "at": "q = (0, 0, 1/7)", "equivalent_wavevectors": 2, "frequency_cm-1": 57, "speed_km_per_s": 6.8, "lifetime_ps": 59, "percent_of_heat": 6.5}, {"branch": 3, "at": "q = (1/7, 0, 1/7)", "equivalent_wavevectors": 8, "frequency_cm-1": 71, "speed_km_per_s": 6.0, "lifetime_ps": 22, "percent_of_heat": 6.0}, {"branch": 2, "at": "q = (1/7, 0, 0)", "equivalent_wavevectors": 4, "frequency_cm-1": 25, "speed_km_per_s": 3.4, "lifetime_ps": 82, "percent_of_heat": 3.9}, {"branch": 3, "at": "q = (1/7, 1/7, 1/7)", "equivalent_wavevectors": 8, "frequency_cm-1": 79, "speed_km_per_s": 5.5, "lifetime_ps": 15, "percent_of_heat": 3.1}, {"branch": 1, "at": "q = (1/7, 0, 1/7)", "equivalent_wavevectors": 8, "frequency_cm-1": 31, "speed_km_per_s": 2.7, "lifetime_ps": 46, "percent_of_heat": 2.6}, {"branch": 3, "at": "q = (1/7, 0, 0)", "equivalent_wavevectors": 4, "frequency_cm-1": 49, "speed_km_per_s": 6.5, "lifetime_ps": 15, "percent_of_heat": 2.6}, {"branch": 2, "at": "q = (1/7, 0, 1/7)", "equivalent_wavevectors": 8, "frequency_cm-1": 41, "speed_km_per_s": 3.5, "lifetime_ps": 22, "percent_of_heat": 2.0}], "heat_capacity_weighted_anharmonic_linewidth_percent_of_frequency": 1.8, "cubic_forces_at_classical_thermal_displacements_percent_of_harmonic": 16, "four_phonon_percent_of_heat_carrying_phonons_scattering": 7, "tunnelling_percent_of_conductivity": 5}, "structure": {"cell": {"a": 6.614, "c": 5.885}, "sites": [["Ni", "4a", 0, 0, 0], ["Ta", "4a", 0, 0, 0.4958], ["O", "8b", 0, 0.1905, 0.2457], ["O", "8b", 0, 0.1975, 0.7545]], "relaxed_in": "r²SCAN+U (U = 2.4 eV on Ni)", "starting_structure": "a calculated one from the Alexandria database"}, "ground_state": {"method": "r²SCAN+U", "program": "dft", "energy_above_hull_meV_per_atom": 90, "magnetic_order": "ferromagnetic"}, "notes_on_the_results": {"notes": ["The conductivity would be 7% higher without four-phonon scattering, and 1% higher in the relaxation-time approximation.", "Our own correction for the longest sound waves, which phono3py's mesh samples poorly, gives 16% of the conductivity.", "Tunnelling isn't calculated again for the mean values without four-phonon scattering, with one isotope of each element and in grains, but is held at 0.39 W/(m K).", "By the fitted force constants, the lowest optical mode at Γ is 109 cm⁻¹, moving the atoms mostly perpendicular to c, with 49% of its kinetic energy on Ta, 28% on O (21% on O1) and 23% on Ni; and the lowest mode of the waves that double the cell, at q = (1/2, 0, 1/2), is 58 cm⁻¹, moving the atoms mostly perpendicular to c, with 92% of its kinetic energy on Ta.", "A separate calculation of its harmonic spectrum, by frozen waves, found no imaginary mode at its own wavevectors."]}, "run_times": {"this_property": ["Drawing of randomly displaced supercells: 2 s on 4 vCPUs (AMD EPYC).", "r²SCAN+U single point, 122 runs (spin-polarised): from 15 s (36 atoms, 12 k-points) to 1.8 min (60 atoms, 36 k-points) on 16 vCPUs, summing to 67 min.", "PBEsol+U single point, 6 runs (12 atoms, spin-polarised): from 8 s (45 k-points, light settings) to 26 s (360 k-points) on 4 vCPUs (AMD EPYC), summing to 86 s.", "PBEsol+U search for the lowest filling of the orbitals, 2 runs (12 atoms, 3×3×3 k-mesh, spin-polarised, light settings): 5 to 14 s each on 4 vCPUs (AMD EPYC).", "PBEsol+U relaxation (12 atoms, 144 k-points, spin-polarised, 6 steps): 26 s on 4 vCPUs (AMD EPYC).", "PBEsol+U single point with band energies (12 atoms, 7×7×7 k-mesh, bands at 96 k-points, spin-polarised): 20 s on 16 vCPUs (AMD EPYC).", "PBEsol+U single point with band energies (12 atoms, 7×7×7 k-mesh, bands at 14 k-points, spin-polarised): 21 s on 4 vCPUs (AMD EPYC).", "PBEsol+U DFPT permittivity and Born charges with their ground state (12 atoms, 7×7×7 k-mesh, 8×8×8 k-mesh for the field's response in a reduced basis, 1,440-point k-mesh for the sum of the electric susceptibility, spin-polarised): 4.1 min on 16 vCPUs (AMD EPYC).", "phono3py and FourPhonon, phonon Boltzmann transport with three-phonon scattering and randomly sampled four-phonon processes, after a fit of force constants to given forces (12 atoms, 686 three-phonon q-points): 3.2 min on 16 vCPUs (AMD EPYC).", "Together these used 20 vCPU-hours."]}}